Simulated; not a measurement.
{"material": "amorphous Hf₀.₅Si₀.₅O₁.₂₂N₀.₅₂ on 4H-SiC", "family": "amorphous insulators on GaN and silicon carbide", "design": {"channel": "4H-SiC", "host": "Si", "guest": "Hf", "share": 0.5, "nitrogen": 0.3}, "what": "one periodic stack of amorphous Hf₀.₅Si₀.₅O₁.₂₂N₀.₅₂ and 4H-SiC(0001), with two interfaces", "formula": "Hf20C120H24N24O56Si140", "method": "Quenched from the melt with the learned potential PET-MAD, and partly relaxed in r²SCAN with the channel's inner planes held. The barriers use this stack's line-up, HSE06 edges for the channel, and dielectric-dependent PBE0 edges for the vibrating glass. The channel is two mirrored halves, whose backs are capped with hydrogen and face each other across a gap.", "check_against_measurements": {"summary": "Barriers for holes were compared with 18 photoemission values from three groups, mostly of simple oxides on GaN. A change of insulator within one group's values was 0.63 eV off, against 1.03 eV for predicting no change, but among the metal oxides alone it was hardly better than predicting no change. Barriers for electrons failed the same check (1.6 eV off, no better than no change), and oxynitrides, the interface's own dipole and the other properties are unchecked.", "properties": {"barrier for holes": {"bar": "missed, with an error in a change of 0.63 eV, where 0.5 was allowed and predicting no change gives 1.03", "least_change_taken_as_resolved": "0.65 eV"}}, "failed": {"barrier for electrons": "an error in a change of 1.63 eV, against a bar of 0.50 and 1.60 for predicting no change"}}, "known_limit": "Against 12 measured cases on GaN and SiC, ten of this method's conduction edges were within about 0.8 eV, as often high as low. MgO's was about 3 eV too low, and that of an oxide of Al and Ti 1.5 eV too high. So a change in the barrier for electrons between insulators was no better than predicting none.", "caveats": ["By our own rule, a cell is partly crystallised if its cations' strongest Bragg peak is over half a perfect crystal's. Glassy ones have 0.15 to 0.4 of it, and some lie between.", "The hybrid's gaps of these glasses can miss those of real films by about 2 eV either way. Silica's is 9.9 eV against a measured 8.9 (Afanas'ev and Stesmans, 2000), and MgO's barriers on GaN are 2.3 eV for holes and 0.1 for electrons, against a measured 1.2 and 2.8 (Supardan and colleagues, 2019)."], "against_photoemission": "This very pair wasn't compared. In the check's Al₂Hf₂O₇ on 4H-SiC, the insulator's conduction edge over the channel's valence edge is 0.24 eV below one group's measured value, and the barrier for holes is 1.01 eV above one group's measured value. In the check's HfO₂ on 4H-SiC, the insulator's conduction edge over the channel's valence edge is 0.23 eV above one group's measured value, and the barrier for holes is 0.57 eV above one group's measured value. In the check's SiO₂ on 4H-SiC, the insulator's conduction edge over the channel's valence edge is 0.13 eV above one group's measured value, and the barrier for holes is 0.88 eV above one group's measured value. Nitrogen moves the valence edge, and this design may miss by another amount.", "quench_ps": 13.8, "partly_crystallised": false, "strongest_bragg_peak_of_the_cations": 0.22, "barriers_ev": {"electrons": 0.214, "holes": 2.133}, "r2scan_gap_at_one_k_point_ev": 2.13, "largest_force_left_ev_angstrom": 0.092, "structure_from_learned_potential": {"lattice_angstrom": [[9.228, 5.328, 0.0], [-9.228, 5.328, 0.0], [0.0, 0.0, 45.743]], "sites_fractional": [["Si", 0.9963, 0.5037, 0.5994], ["Si", 0.1673, 0.8358, 0.5996], ["Si", 0.9981, 0.0032, 0.5972], ["Si", 0.1667, 0.3396, 0.5988], ["Si", 0.3355, 0.6722, 0.599], ["Si", 0.3301, 0.1715, 0.6001], ["Si", 0.5008, 0.5048, 0.6001], ["Si", 0.6645, 0.8399, 0.6016], ["Si", 0.5001, 0.0057, 0.6], ["Si", 0.666, 0.3368, 0.6008], ["Si", 0.831, 0.6742, 0.5987], ["Si", 0.8338, 0.1706, 0.5995], ["C", 0.1659, 0.6688, 0.5854], ["C", 0.3336, 0.0044, 0.5859], ["C", 0.1647, 0.1712, 0.5851], ["C", 0.335, 0.5045, 0.5853], ["C", 0.5003, 0.8395, 0.5863], ["C", 0.4996, 0.3366, 0.5863], ["C", 0.6649, 0.6732, 0.5857], ["C", 0.8308, 0.0026, 0.5854], ["C", 0.6664, 0.1707, 0.586], ["C", 0.831, 0.505, 0.5863], ["C", 0.0004, 0.8364, 0.5854], ["C", 0.9983, 0.3373, 0.5852], ["Si", 0.1666, 0.6669, 0.5443], ["Si", 0.3338, 0.0008, 0.5445], ["Si", 0.1666, 0.1678, 0.544], ["Si", 0.3338, 0.5007, 0.5442], ["Si", 0.5002, 0.8344, 0.5445], ["Si", 0.5, 0.3338, 0.5448], ["Si", 0.666, 0.668, 0.5444], ["Si", 0.8323, 0.0002, 0.5442], ["Si", 0.6663, 0.1673, 0.5445], ["Si", 0.8327, 0.5006, 0.5445], ["Si", 0.0001, 0.8335, 0.544], ["Si", 0.9996, 0.3339, 0.5442], ["C", 0.1667, 0.5, 0.5304], ["C", 0.3333, 0.8333, 0.5304], ["C", 0.1667, 1.0, 0.5304], ["C", 0.3333, 0.3333, 0.5304], ["C", 0.5, 0.6667, 0.5304], ["C", 0.5, 0.1667, 0.5304], ["C", 0.6667, 0.5, 0.5304], ["C", 0.8333, 0.8333, 0.5304], ["C", 0.6667, 1.0, 0.5304], ["C", 0.8333, 0.3333, 0.5304], ["C", 0.0, 0.6667, 0.5304], ["C", 0.0, 0.1667, 0.5304], ["Si", 0.1667, 0.5, 0.489], ["Si", 0.3333, 0.8333, 0.489], ["Si", 0.1667, 1.0, 0.489], ["Si", 0.3333, 0.3333, 0.489], ["Si", 0.5, 0.6667, 0.489], ["Si", 0.5, 0.1667, 0.489], ["Si", 0.6667, 0.5, 0.489], ["Si", 0.8333, 0.8333, 0.489], ["Si", 0.6667, 1.0, 0.489], ["Si", 0.8333, 0.3333, 0.489], ["Si", 0.0, 0.6667, 0.489], ["Si", 0.0, 0.1667, 0.489], ["C", 0.1667, 0.6667, 0.4752], ["C", 0.3333, 0.0, 0.4752], ["C", 0.1667, 0.1667, 0.4752], ["C", 0.3333, 0.5, 0.4752], ["C", 0.5, 0.8333, 0.4752], ["C", 0.5, 0.3333, 0.4752], ["C", 0.6667, 0.6667, 0.4752], ["C", 0.8333, 0.0, 0.4752], ["C", 0.6667, 0.1667, 0.4752], ["C", 0.8333, 0.5, 0.4752], ["C", 0.0, 0.8333, 0.4752], ["C", 0.0, 0.3333, 0.4752], ["Si", 0.1667, 0.6667, 0.4339], ["Si", 0.3333, 0.0, 0.4339], ["Si", 0.1667, 0.1667, 0.4339], ["Si", 0.3333, 0.5, 0.4339], ["Si", 0.5, 0.8333, 0.4339], ["Si", 0.5, 0.3333, 0.4339], ["Si", 0.6667, 0.6667, 0.4339], ["Si", 0.8333, 0.0, 0.4339], ["Si", 0.6667, 0.1667, 0.4339], ["Si", 0.8333, 0.5, 0.4339], ["Si", 0.0, 0.8333, 0.4339], ["Si", 0.0, 0.3333, 0.4339], ["C", 1.0, 0.5, 0.4203], ["C", 0.1667, 0.8333, 0.4203], ["C", 0.0, 0.0, 0.4203], ["C", 0.1667, 0.3333, 0.4203], ["C", 0.3333, 0.6667, 0.4203], ["C", 0.3333, 0.1667, 0.4203], ["C", 0.5, 0.5, 0.4203], ["C", 0.6667, 0.8333, 0.4203], ["C", 0.5, 1.0, 0.4203], ["C", 0.6667, 0.3333, 0.4203], ["C", 0.8333, 0.6667, 0.4203], ["C", 0.8333, 0.1667, 0.4203], ["Si", 1.0, 0.5, 0.3789], ["Si", 0.1667, 0.8333, 0.3789], ["Si", 0.0, 0.0, 0.3789], ["Si", 0.1667, 0.3333, 0.3789], ["Si", 0.3333, 0.6667, 0.3789], ["Si", 0.3333, 0.1667, 0.3789], ["Si", 0.5, 0.5, 0.3789], ["Si", 0.6667, 0.8333, 0.3789], ["Si", 0.5, 1.0, 0.3789], ["Si", 0.6667, 0.3333, 0.3789], ["Si", 0.8333, 0.6667, 0.3789], ["Si", 0.8333, 0.1667, 0.3789], ["C", 0.1667, 0.6667, 0.3651], ["C", 0.3333, 0.0, 0.3651], ["C", 0.1667, 0.1667, 0.3651], ["C", 0.3333, 0.5, 0.3651], ["C", 0.5, 0.8333, 0.3651], ["C", 0.5, 0.3333, 0.3651], ["C", 0.6667, 0.6667, 0.3651], ["C", 0.8333, 0.0, 0.3651], ["C", 0.6667, 0.1667, 0.3651], ["C", 0.8333, 0.5, 0.3651], ["C", 0.0, 0.8333, 0.3651], ["C", 0.0, 0.3333, 0.3651], ["H", 0.1667, 0.6667, 0.3417], ["H", 0.3333, 0.0, 0.3417], ["H", 0.1667, 0.1667, 0.3417], ["H", 0.3333, 0.5, 0.3417], ["H", 0.5, 0.8333, 0.3417], ["H", 0.5, 0.3333, 0.3417], ["H", 0.6667, 0.6667, 0.3417], ["H", 0.8333, 0.0, 0.3417], ["H", 0.6667, 0.1667, 0.3417], ["H", 0.8333, 0.5, 0.3417], ["H", 0.0, 0.8333, 0.3417], ["H", 0.0, 0.3333, 0.3417], ["Si", 0.9962, 0.4996, 0.9995], ["Si", 0.1664, 0.8349, 0.0011], ["Si", 0.0007, 0.004, 0.0007], ["Si", 0.1711, 0.3339, 0.9991], ["Si", 0.3352, 0.6695, 0.9987], ["Si", 0.3326, 0.1669, 0.0018], ["Si", 0.4999, 0.5018, 0.9989], ["Si", 0.6738, 0.8396, 0.9989], ["Si", 0.4989, 0.0012, 0.9995], ["Si", 0.6659, 0.3362, 0.0013], ["Si", 0.8406, 0.6687, 0.9991], ["Si", 0.8333, 0.1667, 0.0003], ["C", 0.1658, 0.6659, 0.0134], ["C", 0.3346, 0.0013, 0.0144], ["C", 0.1676, 0.1684, 0.0147], ["C", 0.3337, 0.5019, 0.0131], ["C", 0.5038, 0.8363, 0.0126], ["C", 0.4986, 0.3353, 0.0141], ["C", 0.6704, 0.6691, 0.0117], ["C", 0.8349, 0.0023, 0.0148], ["C", 0.6665, 0.1675, 0.0134], ["C", 0.8333, 0.5013, 0.0145], ["C", 0.0007, 0.8367, 0.0139], ["C", 0.0024, 0.3347, 0.0121], ["Si", 0.1664, 0.6661, 0.0547], ["Si", 0.3337, 0.0001, 0.0554], ["Si", 0.1666, 0.167, 0.0555], ["Si", 0.3331, 0.5002, 0.0546], ["Si", 0.5009, 0.834, 0.0544], ["Si", 0.4996, 0.334, 0.0552], ["Si", 0.6674, 0.6673, 0.0542], ["Si", 0.8333, 0.0001, 0.0554], ["Si", 0.6664, 0.1663, 0.0549], ["Si", 0.8336, 0.5006, 0.0553], ["Si", 0.9997, 0.8338, 0.0551], ["Si", 0.0009, 0.3338, 0.0545], ["C", 0.1667, 0.5, 0.0687], ["C", 0.3333, 0.8333, 0.0687], ["C", 0.1667, 1.0, 0.0687], ["C", 0.3333, 0.3333, 0.0687], ["C", 0.5, 0.6667, 0.0687], ["C", 0.5, 0.1667, 0.0687], ["C", 0.6667, 0.5, 0.0687], ["C", 0.8333, 0.8333, 0.0687], ["C", 0.6667, 1.0, 0.0687], ["C", 0.8333, 0.3333, 0.0687], ["C", 0.0, 0.6667, 0.0687], ["C", 0.0, 0.1667, 0.0687], ["Si", 0.1667, 0.5, 0.1101], ["Si", 0.3333, 0.8333, 0.1101], ["Si", 0.1667, 1.0, 0.1101], ["Si", 0.3333, 0.3333, 0.1101], ["Si", 0.5, 0.6667, 0.1101], ["Si", 0.5, 0.1667, 0.1101], ["Si", 0.6667, 0.5, 0.1101], ["Si", 0.8333, 0.8333, 0.1101], ["Si", 0.6667, 1.0, 0.1101], ["Si", 0.8333, 0.3333, 0.1101], ["Si", 0.0, 0.6667, 0.1101], ["Si", 0.0, 0.1667, 0.1101], ["C", 0.1667, 0.6667, 0.1239], ["C", 0.3333, 0.0, 0.1239], ["C", 0.1667, 0.1667, 0.1239], ["C", 0.3333, 0.5, 0.1239], ["C", 0.5, 0.8333, 0.1239], ["C", 0.5, 0.3333, 0.1239], ["C", 0.6667, 0.6667, 0.1239], ["C", 0.8333, 0.0, 0.1239], ["C", 0.6667, 0.1667, 0.1239], ["C", 0.8333, 0.5, 0.1239], ["C", 0.0, 0.8333, 0.1239], ["C", 0.0, 0.3333, 0.1239], ["Si", 0.1667, 0.6667, 0.1651], ["Si", 0.3333, 0.0, 0.1651], ["Si", 0.1667, 0.1667, 0.1651], ["Si", 0.3333, 0.5, 0.1651], ["Si", 0.5, 0.8333, 0.1651], ["Si", 0.5, 0.3333, 0.1651], ["Si", 0.6667, 0.6667, 0.1651], ["Si", 0.8333, 0.0, 0.1651], ["Si", 0.6667, 0.1667, 0.1651], ["Si", 0.8333, 0.5, 0.1651], ["Si", 0.0, 0.8333, 0.1651], ["Si", 0.0, 0.3333, 0.1651], ["C", 1.0, 0.5, 0.1788], ["C", 0.1667, 0.8333, 0.1788], ["C", 0.0, 0.0, 0.1788], ["C", 0.1667, 0.3333, 0.1788], ["C", 0.3333, 0.6667, 0.1788], ["C", 0.3333, 0.1667, 0.1788], ["C", 0.5, 0.5, 0.1788], ["C", 0.6667, 0.8333, 0.1788], ["C", 0.5, 1.0, 0.1788], ["C", 0.6667, 0.3333, 0.1788], ["C", 0.8333, 0.6667, 0.1788], ["C", 0.8333, 0.1667, 0.1788], ["Si", 1.0, 0.5, 0.2202], ["Si", 0.1667, 0.8333, 0.2202], ["Si", 0.0, 0.0, 0.2202], ["Si", 0.1667, 0.3333, 0.2202], ["Si", 0.3333, 0.6667, 0.2202], ["Si", 0.3333, 0.1667, 0.2202], ["Si", 0.5, 0.5, 0.2202], ["Si", 0.6667, 0.8333, 0.2202], ["Si", 0.5, 1.0, 0.2202], ["Si", 0.6667, 0.3333, 0.2202], ["Si", 0.8333, 0.6667, 0.2202], ["Si", 0.8333, 0.1667, 0.2202], ["C", 0.1667, 0.6667, 0.234], ["C", 0.3333, 0.0, 0.234], ["C", 0.1667, 0.1667, 0.234], ["C", 0.3333, 0.5, 0.234], ["C", 0.5, 0.8333, 0.234], ["C", 0.5, 0.3333, 0.234], ["C", 0.6667, 0.6667, 0.234], ["C", 0.8333, 0.0, 0.234], ["C", 0.6667, 0.1667, 0.234], ["C", 0.8333, 0.5, 0.234], ["C", 0.0, 0.8333, 0.234], ["C", 0.0, 0.3333, 0.234], ["H", 0.1667, 0.6667, 0.2574], ["H", 0.3333, 0.0, 0.2574], ["H", 0.1667, 0.1667, 0.2574], ["H", 0.3333, 0.5, 0.2574], ["H", 0.5, 0.8333, 0.2574], ["H", 0.5, 0.3333, 0.2574], ["H", 0.6667, 0.6667, 0.2574], ["H", 0.8333, 0.0, 0.2574], ["H", 0.6667, 0.1667, 0.2574], ["H", 0.8333, 0.5, 0.2574], ["H", 0.0, 0.8333, 0.2574], ["H", 0.0, 0.3333, 0.2574], ["O", 0.185, 0.3155, 0.9626], ["Hf", 0.54, 0.1895, 0.9364], ["O", 0.528, 0.612, 0.7457], ["N", 0.5746, 0.4398, 0.7041], ["N", 0.309, 0.1643, 0.6371], ["O", 0.7244, 0.8234, 0.7817], ["O", 0.2317, 0.9206, 0.727], ["O", 0.7077, 0.8681, 0.963], ["N", 0.7955, 0.8453, 0.8605], ["O", 0.9643, 0.0067, 0.8095], ["O", 0.519, 0.5121, 0.6356], ["N", 0.2778, 0.4512, 0.9012], ["Si", 0.9299, 0.5881, 0.9415], ["Hf", 0.2971, 0.8169, 0.9373], ["Si", 0.3155, 0.1235, 0.8981], ["N", 0.7758, 0.6171, 0.7532], ["O", 0.9659, 0.354, 0.8992], ["O", 0.9396, 0.865, 0.9058], ["Hf", 0.7715, 0.6794, 0.8938], ["Hf", 0.3178, 0.0072, 0.6592], ["O", 0.9977, 0.1179, 0.7495], ["Hf", 0.4823, 0.7578, 0.6692], ["N", 0.6768, 0.3429, 0.6387], ["Si", 0.6391, 0.1124, 0.7297], ["O", 0.4815, 0.0036, 0.9631], ["O", 0.0837, 0.6573, 0.921], ["Hf", 0.8064, 0.4805, 0.7235], ["Si", 0.2107, 0.4568, 0.7053], ["Hf", 0.8268, 0.8525, 0.6621], ["N", 0.9968, 0.591, 0.7501], ["Si", 0.952, 0.7097, 0.7659], ["O", 0.1357, 0.5293, 0.682], ["Hf", 0.8294, 0.801, 0.8206], ["O", 0.4921, 0.9895, 0.7467], ["O", 0.2835, 0.075, 0.8642], ["O", 0.6204, 0.2609, 0.7337], ["O", 0.3789, 0.8389, 0.6951], ["O", 0.3324, 0.7156, 0.903], ["O", 0.1265, 0.5173, 0.7928], ["Si", 0.482, 0.26, 0.7139], ["O", 0.6322, 0.0169, 0.8013], ["N", 0.1349, 0.2818, 0.6974], ["N", 0.8613, 0.3351, 0.6925], ["N", 0.679, 0.0525, 0.6994], ["Hf", 0.1253, 0.0343, 0.7265], ["O", 0.487, 0.4689, 0.859], ["N", 0.0144, 0.5073, 0.6369], ["O", 0.9184, 0.2185, 0.8087], ["N", 0.1672, 0.3533, 0.6365], ["O", 0.6899, 0.1874, 0.9145], ["Hf", 0.8431, 0.0517, 0.7788], ["Hf", 0.0865, 0.2042, 0.8294], ["O", 0.8291, 0.1494, 0.9646], ["Hf", 0.4247, 0.5883, 0.9329], ["O", 0.9696, 0.4913, 0.9638], ["N", 0.875, 0.5861, 0.6849], ["Hf", 0.1403, 0.5414, 0.8916], ["Si", 0.9069, 0.9743, 0.8855], ["O", 0.1669, 0.8344, 0.9659], ["O", 0.8237, 0.6857, 0.6352], ["O", 0.6214, 0.5796, 0.802], ["Si", 0.9294, 0.5843, 0.8288], ["Si", 0.3399, 0.8617, 0.7284], ["O", 0.3486, 0.7291, 0.8212], ["Hf", 0.7237, 0.1985, 0.8261], ["O", 0.8693, 0.6685, 0.9637], ["Si", 0.1713, 0.1616, 0.9501], ["N", 0.9361, 0.0052, 0.6927], ["Hf", 0.6912, 0.1776, 0.6633], ["Hf", 0.6709, 0.502, 0.6599], ["O", 0.6535, 0.3336, 0.9661], ["Hf", 0.1341, 0.1682, 0.6605], ["Si", 0.845, 0.0187, 0.9487], ["O", 0.3141, 0.9822, 0.8098], ["O", 0.3476, 0.0076, 0.9154], ["Si", 0.338, 0.4566, 0.8684], ["N", 0.3002, 0.7461, 0.7578], ["O", 0.2754, 0.215, 0.8198], ["O", 0.7815, 0.1608, 0.7506], ["O", 0.4866, 0.1597, 0.6872], ["N", 0.661, 0.8476, 0.6395], ["N", 0.0038, 0.0298, 0.9627], ["N", 0.3849, 0.5674, 0.6964], ["Si", 0.1732, 0.5096, 0.6462], ["O", 0.8266, 0.167, 0.6353], ["O", 0.8128, 0.5381, 0.9152], ["Si", 0.2027, 0.5756, 0.8238], ["O", 0.0306, 0.115, 0.8669], ["O", 0.6532, 0.7071, 0.6894], ["O", 0.0746, 0.5916, 0.8452], ["O", 0.8071, 0.5938, 0.852], ["N", 0.5352, 0.2228, 0.8309], ["O", 0.1568, 0.4662, 0.7381], ["Si", 0.9517, 0.4905, 0.672], ["Si", 0.5323, 0.5737, 0.7106], ["N", 0.9585, 0.7127, 0.8048], ["N", 0.3458, 0.6822, 0.9617], ["O", 0.7759, 0.1614, 0.8637], ["O", 0.4654, 0.271, 0.9052], ["O", 0.1882, 0.1385, 0.9155], ["N", 0.8492, 0.0537, 0.9116], ["O", 0.3356, 0.2078, 0.7318], ["O", 0.1751, 0.8405, 0.6351], ["O", 0.6044, 0.6732, 0.9105], ["O", 0.4915, 0.5031, 0.9635], ["Hf", 0.9166, 0.1662, 0.7111], ["O", 0.0144, 0.876, 0.7566], ["Si", 0.8246, 0.1929, 0.8983], ["Si", 0.658, 0.6539, 0.7683], ["Si", 0.3496, 0.1195, 0.8308], ["N", 0.3298, 0.662, 0.6369], ["O", 0.8099, 0.4187, 0.8191], ["O", 0.1821, 0.0317, 0.6844], ["Si", 0.1454, 0.5832, 0.7589], ["Hf", 0.6111, 0.4356, 0.8315], ["N", 0.2143, 0.4463, 0.844], ["Hf", 0.4144, 0.8894, 0.7918], ["O", 0.3154, 0.1615, 0.9652], ["O", 0.9871, 0.9995, 0.6336], ["O", 0.5022, 0.0133, 0.6372]]}, "structure_after_r2scan": {"lattice_angstrom": [[9.228, 5.328, 0.0], [-9.228, 5.328, 0.0], [0.0, 0.0, 45.743]], "sites_fractional": [["Si", 0.9966, 0.5, 0.5993], ["Si", 0.1665, 0.8319, 0.5992], ["Si", 0.9967, 0.9988, 0.5972], ["Si", 0.1666, 0.3359, 0.5984], ["Si", 0.3349, 0.6678, 0.599], ["Si", 0.3301, 0.1675, 0.5998], ["Si", 0.501, 0.5006, 0.5997], ["Si", 0.6642, 0.8351, 0.6015], ["Si", 0.4995, 0.0019, 0.5994], ["Si", 0.6659, 0.3321, 0.6005], ["Si", 0.8304, 0.6688, 0.5985], ["Si", 0.8333, 0.1666, 0.599], ["C", 0.1658, 0.6656, 0.5854], ["C", 0.3329, 0.0008, 0.5856], ["C", 0.1639, 0.1672, 0.5852], ["C", 0.3353, 0.5013, 0.5852], ["C", 0.4997, 0.8355, 0.5864], ["C", 0.4994, 0.3329, 0.5861], ["C", 0.665, 0.6694, 0.5856], ["C", 0.8305, 0.999, 0.5854], ["C", 0.6662, 0.1668, 0.5857], ["C", 0.8311, 0.5013, 0.5862], ["C", 0.9995, 0.8328, 0.5855], ["C", 0.998, 0.334, 0.5851], ["Si", 0.1666, 0.6663, 0.5442], ["Si", 0.3337, 0.0003, 0.5443], ["Si", 0.1663, 0.167, 0.544], ["Si", 0.334, 0.5002, 0.5441], ["Si", 0.5001, 0.8336, 0.5445], ["Si", 0.5, 0.3331, 0.5446], ["Si", 0.6661, 0.6674, 0.5444], ["Si", 0.8321, 0.9994, 0.5441], ["Si", 0.6662, 0.1667, 0.5443], ["Si", 0.8328, 0.5, 0.5444], ["Si", 0.9998, 0.8329, 0.544], ["Si", 0.9995, 0.3333, 0.5441], ["C", 0.1667, 0.5, 0.5304], ["C", 0.3333, 0.8333, 0.5304], ["C", 0.1667, 1.0, 0.5304], ["C", 0.3333, 0.3333, 0.5304], ["C", 0.5, 0.6667, 0.5304], ["C", 0.5, 0.1667, 0.5304], ["C", 0.6667, 0.5, 0.5304], ["C", 0.8333, 0.8333, 0.5304], ["C", 0.6667, 1.0, 0.5304], ["C", 0.8333, 0.3333, 0.5304], ["C", 0.0, 0.6667, 0.5304], ["C", 0.0, 0.1667, 0.5304], ["Si", 0.1667, 0.5, 0.489], ["Si", 0.3333, 0.8333, 0.489], ["Si", 0.1667, 1.0, 0.489], ["Si", 0.3333, 0.3333, 0.489], ["Si", 0.5, 0.6667, 0.489], ["Si", 0.5, 0.1667, 0.489], ["Si", 0.6667, 0.5, 0.489], ["Si", 0.8333, 0.8333, 0.489], ["Si", 0.6667, 1.0, 0.489], ["Si", 0.8333, 0.3333, 0.489], ["Si", 0.0, 0.6667, 0.489], ["Si", 0.0, 0.1667, 0.489], ["C", 0.1667, 0.6667, 0.4752], ["C", 0.3333, 0.0, 0.4752], ["C", 0.1667, 0.1667, 0.4752], ["C", 0.3333, 0.5, 0.4752], ["C", 0.5, 0.8333, 0.4752], ["C", 0.5, 0.3333, 0.4752], ["C", 0.6667, 0.6667, 0.4752], ["C", 0.8333, 0.0, 0.4752], ["C", 0.6667, 0.1667, 0.4752], ["C", 0.8333, 0.5, 0.4752], ["C", 0.0, 0.8333, 0.4752], ["C", 0.0, 0.3333, 0.4752], ["Si", 0.1667, 0.6667, 0.4339], ["Si", 0.3333, 0.0, 0.4339], ["Si", 0.1667, 0.1667, 0.4339], ["Si", 0.3333, 0.5, 0.4339], ["Si", 0.5, 0.8333, 0.4339], ["Si", 0.5, 0.3333, 0.4339], ["Si", 0.6667, 0.6667, 0.4339], ["Si", 0.8333, 0.0, 0.4339], ["Si", 0.6667, 0.1667, 0.4339], ["Si", 0.8333, 0.5, 0.4339], ["Si", 0.0, 0.8333, 0.4339], ["Si", 0.0, 0.3333, 0.4339], ["C", 1.0, 0.5, 0.4203], ["C", 0.1667, 0.8333, 0.4203], ["C", 0.0, 0.0, 0.4203], ["C", 0.1667, 0.3333, 0.4203], ["C", 0.3333, 0.6667, 0.4203], ["C", 0.3333, 0.1667, 0.4203], ["C", 0.5, 0.5, 0.4203], ["C", 0.6667, 0.8333, 0.4203], ["C", 0.5, 1.0, 0.4203], ["C", 0.6667, 0.3333, 0.4203], ["C", 0.8333, 0.6667, 0.4203], ["C", 0.8333, 0.1667, 0.4203], ["Si", 1.0, 0.5, 0.3789], ["Si", 0.1667, 0.8333, 0.3789], ["Si", 0.0, 0.0, 0.3789], ["Si", 0.1667, 0.3333, 0.3789], ["Si", 0.3333, 0.6667, 0.3789], ["Si", 0.3333, 0.1667, 0.3789], ["Si", 0.5, 0.5, 0.3789], ["Si", 0.6667, 0.8333, 0.3789], ["Si", 0.5, 1.0, 0.3789], ["Si", 0.6667, 0.3333, 0.3789], ["Si", 0.8333, 0.6667, 0.3789], ["Si", 0.8333, 0.1667, 0.3789], ["C", 0.1667, 0.6667, 0.3651], ["C", 0.3333, 0.0, 0.3651], ["C", 0.1667, 0.1667, 0.3651], ["C", 0.3333, 0.5, 0.3651], ["C", 0.5, 0.8333, 0.3651], ["C", 0.5, 0.3333, 0.3651], ["C", 0.6667, 0.6667, 0.3651], ["C", 0.8333, 0.0, 0.3651], ["C", 0.6667, 0.1667, 0.3651], ["C", 0.8333, 0.5, 0.3651], ["C", 0.0, 0.8333, 0.3651], ["C", 0.0, 0.3333, 0.3651], ["H", 0.1667, 0.6667, 0.3417], ["H", 0.3333, 0.0, 0.3417], ["H", 0.1667, 0.1667, 0.3417], ["H", 0.3333, 0.5, 0.3417], ["H", 0.5, 0.8333, 0.3417], ["H", 0.5, 0.3333, 0.3417], ["H", 0.6667, 0.6667, 0.3417], ["H", 0.8333, 0.0, 0.3417], ["H", 0.6667, 0.1667, 0.3417], ["H", 0.8333, 0.5, 0.3417], ["H", 0.0, 0.8333, 0.3417], ["H", 0.0, 0.3333, 0.3417], ["Si", 0.9963, 0.4968, 0.9998], ["Si", 0.1661, 0.8315, 0.0008], ["Si", 0.0004, 0.0008, 0.0007], ["Si", 0.1707, 0.3311, 0.999], ["Si", 0.3354, 0.6667, 0.9988], ["Si", 0.3324, 0.1643, 0.0019], ["Si", 0.4999, 0.4991, 0.9991], ["Si", 0.6732, 0.8367, 0.9991], ["Si", 0.4985, 0.9984, 0.9995], ["Si", 0.6656, 0.3333, 0.0011], ["Si", 0.8398, 0.6655, 0.9991], ["Si", 0.8331, 0.1641, 0.0001], ["C", 0.1658, 0.6635, 0.0133], ["C", 0.3339, 0.9987, 0.0142], ["C", 0.1673, 0.1659, 0.0146], ["C", 0.3335, 0.4991, 0.0131], ["C", 0.5036, 0.834, 0.0126], ["C", 0.4987, 0.3328, 0.0139], ["C", 0.6702, 0.6667, 0.0116], ["C", 0.8347, 0.0, 0.0147], ["C", 0.6667, 0.1653, 0.0132], ["C", 0.8328, 0.4986, 0.0143], ["C", 0.0005, 0.8339, 0.0137], ["C", 0.0021, 0.332, 0.012], ["Si", 0.1664, 0.6656, 0.0547], ["Si", 0.3335, 0.9997, 0.0553], ["Si", 0.1666, 0.1666, 0.0555], ["Si", 0.3329, 0.4996, 0.0546], ["Si", 0.5009, 0.8336, 0.0545], ["Si", 0.4995, 0.3335, 0.0551], ["Si", 0.6675, 0.6668, 0.0542], ["Si", 0.8333, 0.9997, 0.0554], ["Si", 0.6664, 0.1659, 0.0548], ["Si", 0.8332, 0.5001, 0.0552], ["Si", 0.9997, 0.8333, 0.055], ["Si", 0.0008, 0.3333, 0.0545], ["C", 0.1667, 0.5, 0.0687], ["C", 0.3333, 0.8333, 0.0687], ["C", 0.1667, 1.0, 0.0687], ["C", 0.3333, 0.3333, 0.0687], ["C", 0.5, 0.6667, 0.0687], ["C", 0.5, 0.1667, 0.0687], ["C", 0.6667, 0.5, 0.0687], ["C", 0.8333, 0.8333, 0.0687], ["C", 0.6667, 1.0, 0.0687], ["C", 0.8333, 0.3333, 0.0687], ["C", 0.0, 0.6667, 0.0687], ["C", 0.0, 0.1667, 0.0687], ["Si", 0.1667, 0.5, 0.1101], ["Si", 0.3333, 0.8333, 0.1101], ["Si", 0.1667, 1.0, 0.1101], ["Si", 0.3333, 0.3333, 0.1101], ["Si", 0.5, 0.6667, 0.1101], ["Si", 0.5, 0.1667, 0.1101], ["Si", 0.6667, 0.5, 0.1101], ["Si", 0.8333, 0.8333, 0.1101], ["Si", 0.6667, 1.0, 0.1101], ["Si", 0.8333, 0.3333, 0.1101], ["Si", 0.0, 0.6667, 0.1101], ["Si", 0.0, 0.1667, 0.1101], ["C", 0.1667, 0.6667, 0.1239], ["C", 0.3333, 0.0, 0.1239], ["C", 0.1667, 0.1667, 0.1239], ["C", 0.3333, 0.5, 0.1239], ["C", 0.5, 0.8333, 0.1239], ["C", 0.5, 0.3333, 0.1239], ["C", 0.6667, 0.6667, 0.1239], ["C", 0.8333, 0.0, 0.1239], ["C", 0.6667, 0.1667, 0.1239], ["C", 0.8333, 0.5, 0.1239], ["C", 0.0, 0.8333, 0.1239], ["C", 0.0, 0.3333, 0.1239], ["Si", 0.1667, 0.6667, 0.1651], ["Si", 0.3333, 0.0, 0.1651], ["Si", 0.1667, 0.1667, 0.1651], ["Si", 0.3333, 0.5, 0.1651], ["Si", 0.5, 0.8333, 0.1651], ["Si", 0.5, 0.3333, 0.1651], ["Si", 0.6667, 0.6667, 0.1651], ["Si", 0.8333, 0.0, 0.1651], ["Si", 0.6667, 0.1667, 0.1651], ["Si", 0.8333, 0.5, 0.1651], ["Si", 0.0, 0.8333, 0.1651], ["Si", 0.0, 0.3333, 0.1651], ["C", 1.0, 0.5, 0.1788], ["C", 0.1667, 0.8333, 0.1788], ["C", 0.0, 0.0, 0.1788], ["C", 0.1667, 0.3333, 0.1788], ["C", 0.3333, 0.6667, 0.1788], ["C", 0.3333, 0.1667, 0.1788], ["C", 0.5, 0.5, 0.1788], ["C", 0.6667, 0.8333, 0.1788], ["C", 0.5, 1.0, 0.1788], ["C", 0.6667, 0.3333, 0.1788], ["C", 0.8333, 0.6667, 0.1788], ["C", 0.8333, 0.1667, 0.1788], ["Si", 1.0, 0.5, 0.2202], ["Si", 0.1667, 0.8333, 0.2202], ["Si", 0.0, 0.0, 0.2202], ["Si", 0.1667, 0.3333, 0.2202], ["Si", 0.3333, 0.6667, 0.2202], ["Si", 0.3333, 0.1667, 0.2202], ["Si", 0.5, 0.5, 0.2202], ["Si", 0.6667, 0.8333, 0.2202], ["Si", 0.5, 1.0, 0.2202], ["Si", 0.6667, 0.3333, 0.2202], ["Si", 0.8333, 0.6667, 0.2202], ["Si", 0.8333, 0.1667, 0.2202], ["C", 0.1667, 0.6667, 0.234], ["C", 0.3333, 0.0, 0.234], ["C", 0.1667, 0.1667, 0.234], ["C", 0.3333, 0.5, 0.234], ["C", 0.5, 0.8333, 0.234], ["C", 0.5, 0.3333, 0.234], ["C", 0.6667, 0.6667, 0.234], ["C", 0.8333, 0.0, 0.234], ["C", 0.6667, 0.1667, 0.234], ["C", 0.8333, 0.5, 0.234], ["C", 0.0, 0.8333, 0.234], ["C", 0.0, 0.3333, 0.234], ["H", 0.1667, 0.6667, 0.2574], ["H", 0.3333, 0.0, 0.2574], ["H", 0.1667, 0.1667, 0.2574], ["H", 0.3333, 0.5, 0.2574], ["H", 0.5, 0.8333, 0.2574], ["H", 0.5, 0.3333, 0.2574], ["H", 0.6667, 0.6667, 0.2574], ["H", 0.8333, 0.0, 0.2574], ["H", 0.6667, 0.1667, 0.2574], ["H", 0.8333, 0.5, 0.2574], ["H", 0.0, 0.8333, 0.2574], ["H", 0.0, 0.3333, 0.2574], ["O", 0.1848, 0.3114, 0.9624], ["Hf", 0.5392, 0.183, 0.9367], ["O", 0.5266, 0.5961, 0.7457], ["N", 0.5731, 0.4234, 0.7046], ["N", 0.3102, 0.1571, 0.6369], ["O", 0.7235, 0.8067, 0.7815], ["O", 0.2233, 0.8961, 0.7233], ["O", 0.7062, 0.8624, 0.963], ["N", 0.7973, 0.8297, 0.8603], ["O", 0.9622, 0.9901, 0.8097], ["O", 0.5195, 0.5056, 0.6354], ["N", 0.2775, 0.4417, 0.9017], ["Si", 0.9299, 0.5817, 0.9419], ["Hf", 0.2958, 0.8091, 0.9372], ["Si", 0.314, 0.1144, 0.8982], ["N", 0.7759, 0.6021, 0.7533], ["O", 0.9626, 0.3409, 0.8985], ["O", 0.9375, 0.8523, 0.9062], ["Hf", 0.7697, 0.6667, 0.894], ["Hf", 0.3157, 0.9984, 0.659], ["O", 0.9939, 0.0978, 0.7499], ["Hf", 0.4828, 0.7415, 0.6691], ["N", 0.6768, 0.3352, 0.6385], ["Si", 0.6326, 0.0918, 0.7293], ["O", 0.4812, 0.9985, 0.9631], ["O", 0.0817, 0.6484, 0.9208], ["Hf", 0.8044, 0.4642, 0.7232], ["Si", 0.2077, 0.44, 0.7052], ["Hf", 0.8275, 0.8406, 0.662], ["N", 0.993, 0.5704, 0.7503], ["Si", 0.9514, 0.6913, 0.7661], ["O", 0.1336, 0.5156, 0.6823], ["Hf", 0.8299, 0.7846, 0.8202], ["O", 0.4838, 0.9725, 0.7464], ["O", 0.2829, 0.0651, 0.8643], ["O", 0.6186, 0.2429, 0.734], ["O", 0.38, 0.8145, 0.6961], ["O", 0.3295, 0.7052, 0.9031], ["O", 0.1231, 0.4982, 0.7931], ["Si", 0.4805, 0.2435, 0.7145], ["O", 0.626, 0.999, 0.8014], ["N", 0.1271, 0.2651, 0.6971], ["N", 0.8573, 0.322, 0.6922], ["N", 0.6749, 0.0358, 0.6986], ["Hf", 0.1217, 0.0159, 0.7261], ["O", 0.4861, 0.4577, 0.8587], ["N", 0.0149, 0.5, 0.6369], ["O", 0.9142, 0.2009, 0.8089], ["N", 0.1671, 0.3469, 0.6361], ["O", 0.6864, 0.1766, 0.9145], ["Hf", 0.8404, 0.0342, 0.7791], ["Hf", 0.0831, 0.1877, 0.8295], ["O", 0.8291, 0.1442, 0.9642], ["Hf", 0.4248, 0.5819, 0.9332], ["O", 0.9707, 0.4863, 0.964], ["N", 0.8733, 0.574, 0.685], ["Hf", 0.1379, 0.529, 0.892], ["Si", 0.904, 0.9603, 0.8858], ["O", 0.1655, 0.8267, 0.9655], ["O", 0.8219, 0.6749, 0.6352], ["O", 0.6208, 0.5633, 0.802], ["Si", 0.9262, 0.5658, 0.8295], ["Si", 0.3334, 0.841, 0.7282], ["O", 0.3435, 0.7127, 0.8211], ["Hf", 0.7197, 0.1802, 0.8262], ["O", 0.8685, 0.6631, 0.9635], ["Si", 0.1709, 0.1571, 0.9501], ["N", 0.9312, 0.984, 0.6945], ["Hf", 0.6887, 0.1655, 0.6628], ["Hf", 0.6684, 0.4911, 0.6597], ["O", 0.6537, 0.3288, 0.9657], ["Hf", 0.1369, 0.1628, 0.6592], ["Si", 0.8441, 0.012, 0.9489], ["O", 0.3086, 0.9647, 0.8104], ["O", 0.3463, 0.9993, 0.9153], ["Si", 0.3374, 0.4446, 0.869], ["N", 0.2938, 0.7297, 0.7583], ["O", 0.2706, 0.1979, 0.8192], ["O", 0.7735, 0.1354, 0.7504], ["O", 0.4852, 0.1459, 0.6874], ["N", 0.6619, 0.839, 0.6397], ["N", 0.0037, 0.0258, 0.9626], ["N", 0.3821, 0.5463, 0.6957], ["Si", 0.1732, 0.5024, 0.6464], ["O", 0.8256, 0.1609, 0.6348], ["O", 0.812, 0.5267, 0.9156], ["Si", 0.1999, 0.5575, 0.8241], ["O", 0.029, 0.0989, 0.8668], ["O", 0.6514, 0.6896, 0.6892], ["O", 0.0718, 0.5734, 0.8458], ["O", 0.8062, 0.5762, 0.8529], ["N", 0.533, 0.2084, 0.8302], ["O", 0.1584, 0.4502, 0.7384], ["Si", 0.9502, 0.4788, 0.6719], ["Si", 0.5299, 0.5568, 0.7107], ["N", 0.9564, 0.6932, 0.8052], ["N", 0.3459, 0.6768, 0.9616], ["O", 0.7702, 0.1436, 0.8638], ["O", 0.4646, 0.2624, 0.9048], ["O", 0.1881, 0.1324, 0.9155], ["N", 0.8463, 0.0416, 0.9115], ["O", 0.3338, 0.187, 0.7325], ["O", 0.1732, 0.8347, 0.6347], ["O", 0.6033, 0.6643, 0.9102], ["O", 0.4917, 0.4981, 0.9636], ["Hf", 0.9121, 0.1463, 0.7116], ["O", 0.0199, 0.859, 0.7573], ["Si", 0.8202, 0.1797, 0.8983], ["Si", 0.6571, 0.6375, 0.7683], ["Si", 0.3471, 0.1053, 0.8306], ["N", 0.3293, 0.6554, 0.6371], ["O", 0.8069, 0.4004, 0.8196], ["O", 0.1836, 0.0291, 0.6838], ["Si", 0.1418, 0.5641, 0.7593], ["Hf", 0.6109, 0.4212, 0.8318], ["N", 0.2126, 0.4303, 0.8443], ["Hf", 0.4094, 0.8737, 0.7921], ["O", 0.3148, 0.1572, 0.9651], ["O", 0.9851, 0.9921, 0.6338], ["O", 0.5007, 0.0098, 0.6365]]}, "definitions": "The barrier for holes is the channel's valence edge less the insulator's, and that for electrons is the insulator's conduction edge less the channel's. By our own rule, the glass's valence edge passes over one filled level for every 20 anions, which in oxides usually puts it 0.2 to 0.7 eV under the highest, and with nitrogen can put it further. Its conduction edge passes over up to as many empty levels that are spread over fewer than ten atoms.", "run_times": ["r²SCAN and HSE06 on the channel's crystal (8 atoms): 8 s on 16 vCPUs (Intel Xeon).", "melt, quench and vibrations of the glass with PET-MAD, 6 runs (115 atoms): 854 to 1,051 s each on 4 vCPUs (Intel Xeon).", "r²SCAN relaxation of the glass in the DFT code, 6 runs (115 atoms): 236 to 653 s each on 16 vCPUs (AMD EPYC, Intel Xeon).", "levels of the glass in the DFT code, once with HSE06 and twice with dielectric-dependent PBE0, 6 runs (115 atoms): 371 to 862 s each on 16 vCPUs (AMD EPYC, Intel Xeon).", "melt and quench of the insulator on the channel with PET-MAD, 10 runs (288 atoms): 654 to 2,501 s each on 16 vCPUs (AMD EPYC, Intel Xeon).", "r²SCAN relaxation of the stack in the DFT code, 10 runs (384 atoms): 278 to 781 s each on 16 vCPUs (AMD EPYC, Intel Xeon)."]}